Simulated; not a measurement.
{"property": "adsorption energy", "adsorbate": "CoCp2", "adsorbate_name": "bis(cyclopentadienyl)cobalt", "adsorbate_formula": "C10H10Co", "surface": "bare rutile TiO₂(110)", "series": ["Adsorption of the compounds MCp2 on bare rutile TiO₂(110), changing the central atom M", "Adsorption of CoCp2 on rutile TiO₂(110), changing how the surface is ended"], "definition": "The energy of the slab with one adsorbate, less those of the relaxed clean slab and the free adsorbate, so that a negative one means binding. It has no zero-point, thermal or spin–orbit term.", "method": "Plane-wave PAW DFT, with a dipole correction and Gaussian smearing of 0.01 eV, extrapolated to none. r²SCAN+rVV10 relaxed the slabs at a cutoff of 570 eV with a shifted 2×2 mesh. rev-vdW-DF2, RPBE-D3 and HSE06-D3 are self-consistent single points on those structures, at 510 eV. D3 is the dftd3 library's, with zero damping for RPBE and Becke–Johnson damping for HSE06. The free adsorbate is in a box, at Γ, relaxed from a conformer that the learned potential OrbMol chose. The DFT code's cutoffs are the middle of a smooth edge, and its single points have its search for lower electronic states. Its runs with the adsorbate are spin-polarised, with the total moment held. This state may have a partly filled band, so it and the clean slab also had single points with a shifted 4×4 mesh. Those move its energy in r²SCAN+rVV10 only by 0.01 eV (0% of the first value), and the first mesh's values are kept.", "slab": "The slab was cut from the bulk crystal, with 3 trilayers, of which the lowest is held. Its back has split water, which stands in for the crystal below. Its cell has 78 O, 12 H and 36 Ti, and one adsorbate on one side, which is 0.87 per nm².", "search": "The learned potential PET-MAD with D3 and another learned potential proposed poses from 240 starts and 48 further moves. DFT took a few steps in 14 trials, and went on to relax 4. The search was for the whole molecule, and didn't look for its reactions, whose products may lie much lower. A further search with PET-MAD, from 80 more starts, let the molecule's ligands slip on its metal, and DFT's trials include its best whole poses. Starts were put in contact, so a barrier may lie between the gas and a structure here.", "known_errors": "Against 25 measured energies of small molecules on bare MgO, TiO₂ and ZnO, r²SCAN+rVV10 passed our check. It missed them by 0.12 eV on average (20% of their mean), always binding too strongly, and changes between like cases by 0.08 eV (23%). The other methods' errors in the energies were 9% in rev-vdW-DF2, 17% in RPBE-D3, 24% in HSE06-D3 and 19% in ωB97M-V. None of those adsorbates had Co, so this case counts as unchecked. In 76 adsorptions of molecules on silicon and, less often, its oxide and nitride, mostly weak ones, the mean differences from our values corrected to CCSD(T) were 8% (0.05 eV) for r²SCAN+rVV10, 10% for rev-vdW-DF2, 12% for ωB97M-V, 15% for RPBE-D3 and 17% for HSE06-D3. In 70 random cases, two searches that were at least as thorough as this one differed by over 0.05 eV in five (by up to 1.2 eV, or about 50%), and in a sixth only one of them found a minimum with the molecule whole. So a lower structure is missed in a few per cent or more. In 25 cases, 1.3 to 2 times the area moved the energy by 0.02 eV on average (1%), and 0.19 at most. In 27 cases on nine crystalline faces, a slab half as thick again moved it by 0.01 eV on average (1%) and 0.08 at most, but on rutile TiO₂(110) the thickness moved it by up to 0.3 eV (12%).", "notes": ["Binding on this face swings with the number of layers. On the bare slab, split water is bound about 0.1 eV (8%) more strongly than the mean for six and seven layers, and NH₃ within 2% of it. The slab's highest filled level lies in its lower half, about 0.3 eV inside the upper half's gap."], "doubts": ["Some of these results are doubtful; see the notes after them."], "adsorption_energy_eV": {"r²SCAN+rVV10": -1.41, "rev-vdW-DF2": -1.48, "RPBE-D3": -1.62, "HSE06-D3": -1.0}, "agreement": "The 4 functionals agree on the sign. They span 0.62 eV, or 44% of r²SCAN+rVV10's value.", "log10_of_the_desorption_rate_per_s": {"about": "Only an estimate, which takes the binding energy for the barrier. Its prefactor of 1e16 per second is assumed, and could be off by two or three powers of ten. Each 0.1 eV of error in the energy is about another, and r²SCAN+rVV10 mostly binds too strongly, so the true rate is probably higher, and may lie outside the range. A reaction may come first.", "150 °C": {"r²SCAN+rVV10": -1, "range_over_the_functionals": [-3, 4]}, "300 °C": {"r²SCAN+rVV10": 4, "range_over_the_functionals": [2, 7]}}, "in_r²SCAN+rVV10": {"geometry": {"about": "A bond here is a distance within 0.4 Å of the sum of two covalent radii, or 0.3 Å with H.", "binding": "No atom of it is within bonding distance of the surface, and it has no ordinary hydrogen bond.", "pair_that_comes_nearest_to_a_bond_ang": {"adsorbate H to surface Ti": 2.97}, "height_of_its_lowest_C_over_the_outermost_O_ang": 2.02, "its_most_changed_bonds_free_and_adsorbed_ang": {"Co–C": [[2.123, 2.042], [2.123, 2.042], [2.11, 2.045], [2.109, 2.045]], "C–C": [[1.405, 1.423], [1.405, 1.423], [1.442, 1.429], [1.442, 1.429]]}, "largest_move_in_the_slab_but_for_H_ang": {"Ti": 0.04}, "shortest_distance_to_its_periodic_images_ang": 6.05}, "parts_of_the_energy_eV": {"straining_the_slab": 0.21, "straining_the_adsorbate": 0.18, "between_its_periodic_images_without_the_slab": -0.01, "joining_the_two_in_those_shapes": -1.79}, "rVV10's_term_within_the_whole_eV": -0.52, "bader_charges_e": {"net_on_the_adsorbate's_atoms": 0.68}, "dipole_of_the_free_adsorbate_debye": 0.04, "shift_of_the_vacuum_level_on_adsorption_eV": -2.54, "moments_muB": {"free_adsorbate": 1.0, "clean_slab": 0.0, "slab_with_the_adsorbate": 1.0, "of_which_on_the_adsorbate_by_hirshfeld": 0.23, "largest_on_an_atom_of_the_slab": {"Ti": 0.07}}, "other_relaxed_structures": [{"binding": "No atom of it is within bonding distance of the surface, and it has no ordinary hydrogen bond.", "energy_from_the_same_zero_eV": -1.35}], "structure": {"about": "In Å, from the slab's nearest atom, with z along the outward normal.", "cell_ang": [[10.972, 0.0, 0.0], [3.312, 10.46, 0.0], [0.0, 0.0, 31.0]], "adsorbate": ["Co 0.71 -3.49 3.03", "C 2.05 -2.51 4.23", "C 1.35 -1.60 3.39", "C 1.60 -1.94 2.03", "C 2.45 -3.09 2.02", "C 2.71 -3.45 3.38", "H 2.03 -2.53 5.31", "H 0.71 -0.79 3.71", "H 1.16 -1.43 1.18", "H 2.80 -3.66 1.17", "H 3.29 -4.30 3.70", "C -1.28 -3.53 3.40", "C -1.03 -3.87 2.03", "C -0.19 -5.02 2.02", "C 0.08 -5.38 3.37", "C -0.61 -4.48 4.23", "H -1.86 -2.68 3.73", "H -1.39 -3.29 1.19", "H 0.24 -5.52 1.16", "H 0.72 -6.19 3.68", "H -0.58 -4.47 5.31"], "nearest_atoms_of_the_slab": ["O 0.00 0.00 0.00", "O -2.38 -1.74 0.00", "O 3.82 -5.21 0.00", "O 1.44 -6.96 0.00", "O -0.94 -6.20 -1.12", "O 3.82 -2.72 -1.11", "O -2.38 -4.24 -1.11", "O 2.38 -0.76 -1.11", "O 1.44 -4.46 -1.11", "O 0.00 -2.50 -1.10", "Ti -0.47 -4.35 -1.47", "Ti 1.91 -2.61 -1.47", "Ti 0.25 -7.84 -1.09", "Ti -3.58 -2.61 -1.09", "Ti 1.19 0.89 -1.09", "Ti 5.02 -4.35 -1.09", "Ti -1.20 -0.86 -1.09", "Ti 2.64 -6.10 -1.09", "O -4.77 -3.48 0.00", "O -0.94 -8.71 0.00"]}}, "orbital_levels_from_the_vacuum_eV": {"about": "A thin slab's edges differ from a thick crystal's, and may be those of either face. An empty level within 1.2 eV of the vacuum is left out.", "r²SCAN+rVV10": {"clean_slab_over_the_whole_zone": {"highest_filled": -7.53, "lowest_empty": -5.3}, "free_adsorbate": {"highest_filled": -3.04, "lowest_empty": -2.17}, "clean_slab_on_the_mesh": {"highest_filled": -7.59, "lowest_empty": -5.22}, "with_the_adsorbate_on_the_mesh": {"highest_filled": -2.63, "lowest_empty": -2.62, "shares_of_those_on_the_adsorbate": [0.34, 0.99]}}, "HSE06": {"clean_slab_over_the_whole_zone": {"highest_filled": -8.26, "lowest_empty": -4.88}, "free_adsorbate": {"highest_filled": -3.93, "lowest_empty": -1.5}, "clean_slab_on_the_mesh": {"highest_filled": -8.33, "lowest_empty": -4.82}, "with_the_adsorbate_on_the_mesh": {"highest_filled": -2.95, "lowest_empty": -2.68, "shares_of_those_on_the_adsorbate": [0.0, 0.98]}}}, "notes_on_the_results": {"doubts": ["In HSE06, the DFT code gave the warnings excitonic_instability, small_band_overlap and unstable_filling for the slab with the adsorbate.", "With the adsorbate the slab has little or no gap in r²SCAN+rVV10, so the energy may depend more than usual on the cell, the mesh and the functional."]}, "runs_below": "They are those on the slab with its adsorbate, and any that ran out of memory. The references' had like inputs, and are left out with their warnings. The first steps were stopped after six on purpose, which the DFT code can call a failure.", "run_times": ["relaxations with a learned potential, and not DFT (147 atoms): 51 s on one shared H100.", "search for poses with the learned potential PET-MAD-S 1.6.0 and D3, 2 runs (147 atoms): 1,587 to 2,211 s each on 16 vCPUs (AMD EPYC).", "r²SCAN+rVV10 first steps from several poses in the DFT code, 4 runs (147 atoms): 1,608 to 2,120 s each on 16 vCPUs (AMD EPYC, Intel Xeon).", "r²SCAN+rVV10 relaxation, 6 runs (147 atoms): 968 to 4,476 s each on 16 vCPUs (AMD EPYC, Intel Xeon).", "r²SCAN+rVV10 single point, 2 runs (147 atoms): 1,448 to 2,199 s each on 16 vCPUs (Intel Xeon).", "rev-vdW-DF2 and RPBE single points (147 atoms): 545 s on 16 vCPUs (Intel Xeon).", "run in the DFT code that needed more memory: 2,429 s on 16 vCPUs (AMD EPYC).", "run in the DFT code that needed more memory: 5,849 s on 32 vCPUs (Intel Xeon).", "HSE06 single point (147 atoms): 8,558 s on 60 vCPUs (AMD EPYC).", "r²SCAN+rVV10 single point (147 atoms): 1,147 s on 32 vCPUs (AMD EPYC)."]}